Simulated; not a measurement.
{"formula": "Mn0.75Co0.25B", "space_group": "Pnma", "property": "random alloy", "of": {"alloy": "Mn1-xCoxB", "x": 0.25}, "method": {"name": "r²SCAN on a special quasirandom cell of 64 atoms, at 0 K and without the entropy of mixing", "program": "The DFT code, and icet 4.0 for the arrangement", "known_error": "We have no test on such alloys, and in our tests on eight alloys of two metals, the mixing energy missed the measured or fitted one by 17 meV per atom on average, and by 48 in Cu–Au."}, "notes": ["The cell's spins were started in the ferromagnetic order that was found for MnB. No other start was tried, so a lower state may exist, and a real alloy's spins may be disordered. The mixing energy is taken from each end member's own lowest state, which for CoB has no moments.", "In our tests on metals, r²SCAN made strong magnets' moments 14% too large on average, and gave moments to many that have no magnetic order, which can also shift a mixing energy.", "The distances are means over each shared site's 7 nearest atoms.", "r²SCAN puts the magnetic metals Cr, Fe and Co too low in energy beside many of their compounds, so one that has been made can seem unstable, most of all where that element is among its competing phases. In our tests, the formation energies of CoSb, Co₂P, Zr₂Co, HfCo₂, FeGe, FeSi and Cr₃Si lay about 0.1 to 0.2 eV per atom above measured ones, but those of Pt's alloys with Cr or Fe (CrPt₃, FePt, FePt₃ and Fe₃Pt) lay about as far below."], "values": {"mixing_energy_meV_per_atom": 34.2, "interaction_parameter_eV_per_shared_site": 0.364, "formation_energy_eV_per_atom": -0.389, "net_spin_moment_μB_per_atom": 0.86, "mean_sizes_of_spin_moments_in_atomic_spheres_μB": {"Co": 0.83, "Mn": 2.1, "B": 0.09}, "density_g_per_cm3": 6.78, "volume_Å3_per_atom": 8.17, "volume_above_vegards_law_percent": 0.5, "mean_nearest_neighbour_distances_Å": {"Mn–B": 2.17, "Co–B": 2.16}}, "structure": {"cell": {"a": 5.466, "b": 2.949, "c": 4.056}, "sites": [[{"Mn": 0.75, "Co": 0.25}, "4c", 0.1765, 0.25, 0.1211], ["B", "4c", 0.0341, 0.25, 0.6171]], "relaxed_in": "r²SCAN", "starting_structure": "one between the relaxed MnB and CoB, both begun in the structure of MnB, which is a measured one from the Crystallography Open Database"}, "ground_state": {"method": "r²SCAN", "program": "dft", "energy_above_hull_meV_per_atom": 34}, "notes_on_the_results": {"notes": ["The mixing energy takes the end members on the cell's own k-points, and would be 34.2 meV per atom with them on their usual meshes. In our tests on small cells of metals, the k-points left errors of up to 4 meV per atom in the mixing energy.", "The structure is the supercell's average, in MnB's symmetry, and the atoms lie up to 0.07 Å from its sites. A learned potential took the relaxation's first steps, and DFT finished it.", "The formation energy is relative to ferromagnetic fcc Co (lower in r²SCAN than its usual form), antiferromagnetic δ-Mn (lower in r²SCAN than its usual form) and α-rhombohedral B.", "Another structure of this formula, one from OQMD in space group Pm, lies 4 meV per atom above the crystal, which counts as a tie, and has nearly the same volume."]}, "run_times": {"this_property": ["r²SCAN single point, 12 runs (8 atoms): from 6 s (120 k-points, spin-polarised) to 18 s (630 k-points, spin-polarised, light settings) on 4 vCPUs (AMD EPYC), summing to 2.4 min.", "r²SCAN single point, 14 runs (spin-polarised): from 6 s (16 atoms, 350 k-points, light settings) to 17 s (16 atoms, 630 k-points) on 16 vCPUs (AMD EPYC), summing to 2.1 min.", "r²SCAN relaxation, 4 runs (spin-polarised): from 8 s (8 atoms, 540 k-points, 6 steps) to 28 s (16 atoms, 324 k-points, 8 steps) on 16 vCPUs (AMD EPYC), summing to 66 s.", "r²SCAN single point with band energies (8 atoms, 1,296 k-points, bands at 510 k-points, spin-polarised): 13 s on 16 vCPUs (AMD EPYC).", "The learned potential PET-OMat, first guess at the structure, which DFT may not use (8 atoms): 9 s on 4 vCPUs (Intel Xeon).", "r²SCAN single point, 9 runs (8 atoms): from 9 s (756 k-points, light settings) to 41 s (1,440 k-points) on 4 vCPUs (Intel Xeon), summing to 2.8 min.", "r²SCAN single point, 5 runs (spin-polarised): from 7 s (8 atoms, 756 k-points, light settings) to 3.9 min (64 atoms, 180 k-points) on 16 vCPUs, summing to 4.7 min.", "r²SCAN relaxation, 2 runs: 10 s (8 atoms, 600 k-points, 12 steps) and 10 min (64 atoms, 5×5×5 k-mesh, spin-polarised, 5 steps) on 16 vCPUs (AMD EPYC).", "r²SCAN single point with band energies, 2 runs (8 atoms, 756 k-points): 7 s (bands at 550 k-points) and 17 s (bands at 1,797 k-points) on 16 vCPUs.", "r²SCAN single point with band energies (8 atoms, 756 k-points, bands at 14 k-points): 9 s on 4 vCPUs (Intel Xeon).", "The learned potential PET-OMat, relaxations of the shaken end members, with the choice of their supercell (64 atoms): 16 s on 4 vCPUs (Intel Xeon).", "icet and the learned potential PET-OMat, search for a special quasirandom structure, and its relaxation to start DFT from (64 atoms): 29 s on 4 vCPUs (Intel Xeon).", "Together these used 5.5 vCPU-hours.", "Its runs, timed or not, include those on its pure end members."]}}